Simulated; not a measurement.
{"formula": "Y4Ge2C", "space_group": "Cmce", "property": "band gap", "method": {"name": "HSE06, without phonons or spin–orbit coupling", "program": "dft", "known_error": "In our tests HSE06 closed several narrow gaps, of up to 0.3 eV, and an optical one of 0.75 eV. A zero can also be false where the real crystal has a lower symmetry."}, "caution": "The crystal's structure or ground state is in some doubt; see the notes after the results.", "values": {"band_gap_eV": 0.0}, "structure": {"cell": {"a": 6.584, "b": 14.948, "c": 6.798}, "sites": [["Y", "8e", 0.25, 0.0128, 0.25], ["Y", "8f", 0, 0.1691, 0.9512], ["Ge", "8f", 0, 0.1366, 0.5198], ["C", "4a", 0, 0, 0]], "relaxed_in": "r²SCAN", "starting_structure": "a calculated one from the Alexandria database"}, "ground_state": {"method": "r²SCAN", "program": "dft", "energy_above_hull_meV_per_atom": 31, "band_gap_eV": 0.0, "magnetic_order": "none"}, "notes_on_the_results": {"notes": ["The valence and conduction bands overlap, by at least 0.26 eV.", "The remaining notes are on the crystal's structure and ground state.", "The ground state's bands, in r²SCAN, touch or overlap only slightly, and that functional can close a real gap."]}, "run_times": {"this_property": ["HSE06 single point with band energies (14 atoms, 48 k-points, bands at 7 k-points): 36 s on 16 vCPUs (AMD EPYC)."]}}